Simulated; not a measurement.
{"formula": "AgNO3", "space_group": "R3c", "property": "vacancy", "of": {"defect": "N vacancy", "charge": 0}, "method": {"name": "r²SCAN supercell, relaxed in a fixed cell", "program": "dft", "known_error": "In 25 pure metals the vacancy's energy was 0.3 eV from the measured one on average and up to 1.1 eV off, and five vacancies other than O's in compounds with a gap were 0.2 to 1.1 eV too low; no alloy or metallic compound was checked, and of magnetic compounds only two oxides, whose O vacancies were 0.3 and 0.9 eV too high."}, "notes": ["It is in a supercell of 80 atoms that repeats every 10.3 Å.", "In the compound the chemical potential of N is at most its element's, and wherever it is lower, the vacancy costs less by as much.", "Only the neutral defect was calculated, though in a crystal with a gap a charged one may cost less.", "The remaining notes are on the crystal's structure and ground state.", "r²SCAN puts Cu's and Ag's filled d levels too high, so such a compound's gap is typically 0.8 to 1.5 eV too narrow, and can close."], "values": {"formation_energy_with_its_atom_put_in_its_element_eV": 2.41, "the_same_with_no_atom_moved_eV": 6.49, "element_as": "N₂ molecules", "change_of_net_moment_muB": 1.0}, "structure": {"cell": {"a": 5.155, "c": 16.388}, "sites": [["Ag", "6a", 0, 0, 0], ["N", "6a", 0, 0, 0.2246], ["O", "18b", 0.1263, 0.3981, 0.3907]], "relaxed_in": "r²SCAN", "starting_structure": "a calculated one from the Materials Project"}, "ground_state": {"method": "r²SCAN", "program": "dft", "energy_above_hull_meV_per_atom": 0, "magnetic_order": "none"}, "notes_on_the_results": {"notes": ["Relaxing moves the nearest atoms: 3 O by between 0.88 Å inwards and 0.02 Å outwards. The distances that shorten by 0.4 Å or more, to under 3.6 Å, are 2 O–O from 2.18 to 1.36 Å, 1 Ag–O from 3.11 to 2.44 Å, 1 Ag–O from 3.11 to 2.64 Å, 1 Ag–O from 4.30 to 3.03 Å, 1 Ag–O from 4.38 to 3.29 Å, 1 Ag–O from 3.91 to 3.32 Å and 1 more, which may include new bonds.", "The crystal's gap in r²SCAN is 2.22 eV, and the vacancy leaves 1.0 electrons in it, about 0.3 eV above the valence band, and 1.0 empty states in it, about 1.4 eV above the valence band.", "A learned potential (PET-OMat) gave DFT its first guess. It also pushed the atoms around this vacancy to look for other minima, and the lowest that it reached in that way led DFT to the form that counts. Such a search can miss a still lower one. Two further starting structures for DFT had a new bond between two of the vacancy's anions, or one anion moved into the empty site. Those gave no clearly lower form. Also relaxed: the same site from the undistorted crystal, 3.41 eV higher (its largest move is Ag's 0.39 Å, its shortest new contact is O–O at 1.73 Å and its highest filled level lies about 0.7 eV above the valence band)."]}, "run_times": {"this_property": ["The learned potential PET-OMat, relaxations of a supercell with a vacancy (79 atoms, 1 defect position): 4.0 min on 16 vCPUs (AMD EPYC).", "r²SCAN relaxation in a fixed cell, 9 runs (2×2×2 k-mesh): from 19 s (79 atoms, 8 steps) to 2.2 min (79 atoms, spin-polarised, 8 steps) on 16 vCPUs, summing to 9.4 min.", "r²SCAN single point, 10 runs (79 atoms, spin-polarised): from 19 s (2×2×2 k-mesh) to 98 s (16 k-points) on 16 vCPUs, summing to 7.3 min.", "r²SCAN single point, 2 runs (10 atoms): 3 s (4×4×4 k-mesh) and 7 s (128 k-points) on 4 vCPUs (AMD EPYC).", "Together these used 5.5 vCPU-hours.", "Its runs, timed or not, include those on the perfect crystal, but not any shared ones behind its element's energy."]}}